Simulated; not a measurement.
{"formula": "CaCuSeF", "space_group": "P4/nmm", "property": "electronic permittivity and Born charges", "method": {"name": "HSE06 perturbation theory, with the ions held, on the structure from r²SCAN", "program": "dft", "known_error": "In our tests of HSE06 on 19 crystals without moments, the electronic permittivity was typically 2% from the measured one, and at worst 35% too low."}, "notes": ["The indices and the reflectance, at normal incidence, hold well below the gap and above the vibrations, and the polarisability is by Clausius and Mossotti's relation. A single permittivity is a mean over directions, and the single index and the reflectance follow from the mean electronic permittivity. The principal indices are listed lowest first, and the birefringence is their spread.", "Tensors have x along a and y in the plane of a and b, and a Born tensor is that of the atom at its site's listed position, with a row for each direction of the field.", "The structure's stability wasn't tested in HSE06.", "The remaining notes are on the crystal's structure and ground state.", "r²SCAN puts Cu's and Ag's filled d levels too high, so such a compound's gap is typically 0.6 to 1.1 eV too narrow, and can close."], "values": {"electronic_permittivity": 5.19, "refractive_index": 2.28, "principal_refractive_indices": [2.061, 2.38, 2.38], "birefringence": 0.32, "reflectance_below_the_gap": 0.152, "electronic_polarisability_Å3_per_formula_unit": 9.09, "electronic_permittivity_tensor": [[5.67, 0, 0], [0, 5.67, 0], [0, 0, 4.25]], "born_charges_e": [{"site": "Ca", "mean": 2.83, "tensor": [[2.65, 0, 0], [0, 2.65, 0], [0, 0, 3.19]]}, {"site": "Cu", "mean": 0.77, "tensor": [[0.92, 0, 0], [0, 0.92, 0], [0, 0, 0.46]]}, {"site": "Se", "mean": -1.93, "tensor": [[-2.24, 0, 0], [0, -2.24, 0], [0, 0, -1.31]]}, {"site": "F", "mean": -1.67, "tensor": [[-1.34, 0, 0], [0, -1.34, 0], [0, 0, -2.34]]}]}, "structure": {"origin_choice": 2, "cell": {"a": 3.885, "c": 8.652}, "sites": [["Ca", "2c", 0.25, 0.25, 0.3488], ["Cu", "2a", 0.75, 0.25, 0], ["Se", "2c", 0.25, 0.25, 0.8177], ["F", "2b", 0.75, 0.25, 0.5]], "relaxed_in": "r²SCAN", "starting_structure": "a calculated one, made by putting other elements into a structure from the Materials Project or the Crystallography Open Database and relaxing it with the learned potential PET-OMat"}, "ground_state": {"method": "r²SCAN", "program": "dft", "energy_above_hull_meV_per_atom": 11, "magnetic_order": "none"}, "run_times": {"this_property": ["HSE06 single point (8 atoms, 32 k-points): 6 s on 16 vCPUs (Intel Xeon).", "HSE06 DFPT permittivity and Born charges with their ground state (8 atoms, 32 k-points, 400-point k-mesh for the field's response in a reduced basis, 864-point k-mesh for the sum of the electric susceptibility, 18-point k-mesh for the exact exchange in that response): 3.7 min on 32 vCPUs (Intel Xeon).", "Together these used 2.0 vCPU-hours."]}}